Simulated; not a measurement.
{"material": "amorphous SiO₂/largely crystalline HfO₂ with an oxide layer of 75% Sr and 25% Y", "family": "dipole layers between amorphous silica and largely crystalline hafnia", "design": {"dopant": "Y", "codopant": "Sr", "share": 75}, "added_cations_1e14_per_cm2": {"Sr": 5.44, "Y": 1.81}, "method": "Learned potentials made this structure. NEP89 quenched the two films, and PET-MAD relaxed them, and then, with every mass set to 25 u, melted the middle of the stack at 5000 K, held it at 3200 K for 4.5 ps, cooled it to 1400 K in 9 ps and then to 100 K, and relaxed it. r²SCAN at 500 eV (PAW, Γ point, dipole correction) then relaxed it for up to 12 steps, towards 0.12 eV/Å. Atoms tagged 0 stayed where the potentials put them, and those tagged 2 moved as one body. The undoped stacks' and crystalline oxides' values were calculated beforehand in the DFT code, with the same PAW files. A threshold shift is the vacuum step of a blank, which is the same stack with a layer of HfO₂, less this stack's.", "check_against_measurements": "This method missed its check: for six elements, differences between mean shifts were 0.32 V off, where 0.25 was allowed and predicting no change gives 0.44. That supports a large change's direction, and not its size. The other quantities are unchecked. Measured with Sr alone, in other stacks: the most negative of five caps of unknown dose (Kirsch et al., Applied Physics Letters, 2008), whose shifts were 0.25 to 0.6 V in size (Sivasubramani et al., VLSI Symposium 2007). Measured with Y alone, in other stacks: −0.14 V for 0.1 nm of its oxide, and −0.22 V for 0.7 nm (Zheng et al., IEEE Transactions on Electron Devices, 2022).", "limits": "There is no silicon channel, gate metal or fixed charge, and the layer was put at the interface by hand. The potentials have no explicit long-range electrostatics. PET-MAD's energies favour large dipoles more than r²SCAN's do, so it probably exaggerates differences between layers. The slab's free faces can set its gap. The melt's height is fixed by an assumed volume for each oxide, which the added thickness mostly repeats.", "note": "This is one small glass. Its step scatters from glass to glass by 0.6 to 1.2 V, depending on the layer, so only the mean of many is a prediction. A state's shares are as the DFT code divides it among the atoms, and another division would give other shares.", "zero_of_the_shifts": "The blank only adds HfO₂ to HfO₂, which should shift nothing, yet its vacuum step lies 0.26 ± 0.05 V from that of the stack with no layer, for an unknown cause. So the zero of these shifts is unsure by about that much, and those from the blank were mostly more negative than the measured ones.", "threshold_shift_of_all_cells_V": {"mean": -1.021, "standard_error": 0.069, "cells": 126, "mean_from_the_stack_with_no_layer": -0.76}, "r2SCAN": {"vacuum_step_hafnia_less_silica_eV": -1.526, "slab_gap_eV": 3.508, "highest_filled_state_shares": {"O": 0.94, "Si": 0.05, "Hf": 0.0, "Y": 0.0, "Sr": 0.01}, "lowest_empty_state_shares": {"O": 0.41, "Si": 0.0, "Hf": 0.57, "Y": 0.0, "Sr": 0.02}, "threshold_shift_V": -0.066, "largest_force_left_eV_per_angstrom": 0.09, "dopants": {"Sr": {"effective_coordination_number": 5.1, "oxygen_bond_angstrom": 2.529, "share_of_its_oxygens_on_Si": 0.33, "share_of_its_oxygens_on_Hf": 0.67}, "Y": {"effective_coordination_number": 6.09, "oxygen_bond_angstrom": 2.31, "share_of_its_oxygens_on_Si": 0.42, "share_of_its_oxygens_on_Hf": 0.58}}, "Si_O_Si_bridges": 44, "oxygens_on_one_Si": 8, "O_O_bonds": 0}, "structure_from_the_learned_potentials": {"cell_angstrom": [10.5, 10.5, 29.0], "elements": "O O O Si O O Si O O Si Si Si O O Si Si O Si O Si O Si Si Si O O Si O Si O O O Si Si O O Si O O Si O O Si O O O O O O O O O O Si O Si Si O O Si O O O O O O O O Si O O O O O O O Hf Hf Hf Hf Hf Hf O Hf O Hf O O O O Hf O Hf O O O Hf O O Hf O O O O O O Hf Hf O O O O Hf Hf O O O O O O O O O O Hf O O O O O Hf Hf Hf Hf O Hf O Hf O O O O O Hf Y O Y O O O Sr O Sr O Sr O O O Sr Sr Sr", "tags": "10010000100000111011110111110010001010000100001011110011000110000111010121122221211111121222112222112211111121212121211121222121221122221212122111111111111111111", "positions_angstrom": [[3.576, 9.729, 13.945], [1.394, 6.51, 7.53], [8.62, 4.161, 5.273], [0.646, 6.693, 11.041], [8.257, 10.079, 8.812], [5.277, 7.773, 5.744], [3.845, 8.242, 6.312], [9.301, 0.424, 6.711], [5.107, 8.184, 10.366], [4.896, 7.31, 9.023], [1.675, 0.043, 8.898], [8.517, 4.153, 8.401], [9.757, 8.275, 7.444], [2.667, 0.768, 7.861], [8.401, 10.139, 10.428], [7.172, 2.466, 11.245], [3.742, 1.607, 12.564], [6.628, 7.547, 6.598], [4.326, 5.898, 9.59], [4.501, 0.294, 13.197], [3.994, 1.823, 9.885], [7.049, 6.636, 13.544], [4.367, 3.67, 6.315], [6.029, 8.753, 11.575], [9.918, 9.882, 10.861], [10.1, 5.651, 11.752], [8.643, 5.006, 11.329], [1.022, 8.072, 11.868], [2.022, 5.938, 6.148], [6.277, 7.185, 8.165], [7.533, 8.907, 11.037], [3.202, 4.806, 6.181], [3.911, 0.792, 6.851], [8.727, 9.536, 7.362], [6.462, 2.702, 9.747], [3.847, 7.892, 7.916], [0.843, 9.776, 11.626], [3.892, 2.138, 5.893], [4.679, 3.568, 7.905], [0.535, 7.675, 8.251], [0.061, 2.708, 6.442], [6.176, 2.829, 12.416], [7.195, 4.681, 5.943], [7.486, 8.92, 6.531], [1.434, 8.998, 8.494], [0.747, 5.16, 5.431], [8.096, 7.285, 14.583], [3.81, 9.864, 6.07], [10.488, 7.088, 9.642], [7.843, 0.987, 11.116], [6.102, 7.879, 12.966], [1.562, 2.42, 11.204], [7.202, 4.192, 7.481], [10.064, 4.243, 6.092], [7.586, 5.84, 12.228], [3.59, 5.445, 10.96], [5.148, 2.332, 8.833], [7.341, 6.294, 5.882], [0.371, 0.977, 8.697], [3.114, 2.305, 11.16], [1.96, 10.306, 10.509], [2.702, 7.331, 5.558], [9.688, 4.899, 7.544], [8.979, 2.593, 8.517], [5.714, 4.137, 5.465], [2.038, 5.911, 10.889], [3.726, 3.858, 11.236], [8.344, 5.056, 9.737], [9.943, 1.676, 7.566], [8.547, 3.403, 11.604], [5.21, 1.019, 7.847], [5.356, 10.148, 11.983], [9.989, 0.968, 23.727], [1.576, 7.768, 15.598], [10.433, 7.535, 19.11], [1.24, 3.361, 21.711], [2.992, 4.778, 22.193], [1.24, 2.115, 23.299], [8.246, 7.36, 23.302], [9.462, 2.526, 16.606], [6.492, 4.779, 22.192], [7.25, 0.785, 18.544], [3.122, 9.903, 20.105], [7.981, 5.12, 19.249], [9.946, 4.843, 19.926], [2.879, 7.185, 16.951], [2.501, 3.544, 14.263], [8.251, 8.609, 21.72], [0.91, 10.469, 13.036], [1.242, 5.888, 21.912], [9.993, 10.024, 22.205], [1.243, 8.61, 21.719], [1.419, 9.052, 19.408], [5.126, 7.259, 17.1], [9.996, 8.656, 23.682], [2.991, 8.658, 23.675], [8.241, 2.113, 23.297], [2.99, 3.411, 23.668], [2.852, 4.772, 20.105], [5.468, 1.654, 16.076], [9.99, 3.409, 23.673], [4.741, 0.64, 21.908], [7.495, 5.005, 17.359], [10.113, 9.963, 20.113], [6.84, 9.866, 20.011], [2.836, 2.155, 19.405], [1.222, 5.776, 19.372], [0.663, 1.918, 19.343], [4.743, 5.892, 21.904], [3.608, 5.794, 15.646], [6.489, 3.41, 23.663], [1.502, 5.621, 17.432], [2.989, 10.026, 22.201], [3.646, 0.498, 18.375], [2.996, 6.216, 23.721], [5.51, 10.474, 17.378], [8.243, 0.636, 21.913], [9.066, 1.848, 18.794], [9.843, 4.006, 15.427], [2.906, 9.206, 17.561], [2.991, 0.97, 23.724], [6.097, 5.655, 14.43], [1.239, 0.638, 21.914], [4.739, 3.366, 21.709], [6.491, 10.027, 22.201], [3.457, 1.582, 16.649], [6.493, 6.216, 23.72], [2.559, 7.299, 19.157], [8.247, 3.361, 21.711], [8.244, 5.889, 21.909], [5.588, 5.375, 16.432], [4.442, 3.47, 19.585], [4.74, 2.116, 23.293], [4.744, 7.362, 23.299], [9.992, 6.214, 23.725], [9.993, 4.776, 22.197], [8.178, 9.58, 17.82], [1.243, 7.361, 23.303], [5.122, 3.514, 15.557], [6.494, 8.658, 23.673], [0.712, 3.005, 17.761], [4.742, 8.614, 21.717], [6.489, 0.969, 23.721], [8.589, 8.666, 19.54], [2.602, 3.777, 16.308], [5.456, 1.826, 18.974], [4.586, 3.987, 13.41], [7.405, 1.807, 16.689], [7.519, 6.995, 19.343], [4.229, 5.964, 12.33], [5.065, 7.623, 19.586], [1.29, 0.349, 18.377], [1.645, 10.289, 15.434], [4.424, 4.471, 17.876], [9.97, 6.292, 15.79], [10.248, 1.23, 15.518], [6.286, 4.568, 20.057], [5.589, 0.708, 14.388], [6.647, 8.931, 15.84], [0.399, 2.519, 13.26], [2.941, 7.508, 13.54]]}, "structure_after_r2SCAN": {"cell_angstrom": [10.5, 10.5, 29.0], "elements": "O O O Si O O Si O O Si Si Si O O Si Si O Si O Si O Si Si Si O O Si O Si O O O Si Si O O Si O O Si O O Si O O O O O O O O O O Si O Si Si O O Si O O O O O O O O Si O O O O O O O Hf Hf Hf Hf Hf Hf O Hf O Hf O O O O Hf O Hf O O O Hf O O Hf O O O O O O Hf Hf O O O O Hf Hf O O O O O O O O O O Hf O O O O O Hf Hf Hf Hf O Hf O Hf O O O O O Hf Y O Y O O O Sr O Sr O Sr O O O Sr Sr Sr", "tags": "10010000100000111011110111110010001010000100001011110011000110000111010121122221211111121222112222112211111121212121211121222121221122221212122111111111111111111", "positions_angstrom": [[3.563, 9.806, 13.839], [1.394, 6.51, 7.53], [8.62, 4.161, 5.273], [0.626, 6.74, 11.046], [8.257, 10.079, 8.812], [5.277, 7.773, 5.744], [3.845, 8.242, 6.312], [9.301, 0.424, 6.711], [5.07, 8.204, 10.349], [4.896, 7.31, 9.023], [1.675, 0.043, 8.898], [8.517, 4.153, 8.401], [9.757, 8.275, 7.444], [2.667, 0.768, 7.861], [8.397, 10.171, 10.417], [7.173, 2.496, 11.225], [3.676, 1.692, 12.523], [6.628, 7.547, 6.598], [4.305, 5.895, 9.524], [4.473, 0.384, 13.097], [4.0, 1.828, 9.88], [7.02, 6.752, 13.434], [4.367, 3.67, 6.315], [5.98, 8.843, 11.523], [9.908, 9.864, 10.817], [10.092, 5.68, 11.753], [8.622, 5.072, 11.301], [0.977, 8.116, 11.883], [2.022, 5.938, 6.148], [6.277, 7.185, 8.165], [7.497, 8.971, 11.037], [3.202, 4.806, 6.181], [3.911, 0.792, 6.851], [8.727, 9.536, 7.362], [6.471, 2.713, 9.727], [3.847, 7.892, 7.916], [0.815, 9.816, 11.604], [3.892, 2.138, 5.893], [4.679, 3.568, 7.905], [0.535, 7.675, 8.251], [0.061, 2.708, 6.442], [6.156, 2.844, 12.378], [7.195, 4.681, 5.943], [7.486, 8.92, 6.531], [1.434, 8.998, 8.494], [0.747, 5.16, 5.431], [8.066, 7.436, 14.444], [3.81, 9.864, 6.07], [10.474, 7.098, 9.64], [7.893, 1.04, 11.108], [6.017, 7.988, 12.926], [1.517, 2.449, 11.067], [7.202, 4.192, 7.481], [10.064, 4.243, 6.092], [7.562, 5.986, 12.104], [3.572, 5.478, 10.895], [5.148, 2.332, 8.833], [7.341, 6.294, 5.882], [0.371, 0.977, 8.697], [3.067, 2.349, 11.095], [1.965, 10.304, 10.507], [2.702, 7.331, 5.558], [9.688, 4.899, 7.544], [8.979, 2.593, 8.517], [5.714, 4.137, 5.465], [2.039, 5.998, 10.902], [3.667, 3.897, 11.158], [8.342, 5.083, 9.713], [9.943, 1.676, 7.566], [8.513, 3.477, 11.609], [5.21, 1.019, 7.847], [5.307, 10.257, 11.856], [9.977, 1.231, 23.505], [1.574, 7.942, 15.431], [10.42, 7.785, 18.905], [1.228, 3.624, 21.489], [2.98, 5.042, 21.97], [1.228, 2.379, 23.077], [8.233, 7.624, 23.08], [9.429, 2.762, 16.377], [6.48, 5.043, 21.97], [7.258, 1.031, 18.343], [3.099, 10.154, 19.896], [7.968, 5.352, 19.059], [9.935, 5.098, 19.722], [2.877, 7.368, 16.766], [2.463, 3.736, 14.1], [8.239, 8.873, 21.498], [0.841, 10.574, 12.975], [1.229, 6.152, 21.69], [9.98, 10.288, 21.983], [1.231, 8.874, 21.497], [1.409, 9.274, 19.194], [5.143, 7.451, 16.887], [9.983, 8.92, 23.459], [2.979, 8.922, 23.453], [8.229, 2.377, 23.075], [2.977, 3.674, 23.445], [2.842, 5.009, 19.896], [5.457, 1.814, 15.904], [9.978, 3.673, 23.45], [4.728, 0.904, 21.686], [7.478, 5.179, 17.184], [10.107, 10.231, 19.889], [6.835, 10.12, 19.802], [2.813, 2.391, 19.17], [1.213, 6.006, 19.176], [0.653, 2.122, 19.091], [4.731, 6.156, 21.682], [3.609, 5.999, 15.442], [6.476, 3.673, 23.441], [1.502, 5.821, 17.244], [2.977, 10.29, 21.979], [3.63, 0.708, 18.156], [2.984, 6.479, 23.498], [5.493, 10.666, 17.211], [8.231, 0.9, 21.691], [9.055, 2.093, 18.587], [9.772, 4.218, 15.172], [2.931, 9.391, 17.377], [2.978, 1.234, 23.501], [6.122, 5.714, 14.289], [1.227, 0.902, 21.692], [4.726, 3.63, 21.486], [6.478, 10.291, 21.978], [3.426, 1.748, 16.429], [6.48, 6.48, 23.497], [2.549, 7.522, 18.983], [8.235, 3.624, 21.489], [8.231, 6.153, 21.686], [5.587, 5.556, 16.271], [4.42, 3.702, 19.377], [4.727, 2.379, 23.071], [4.732, 7.626, 23.076], [9.98, 6.478, 23.502], [9.98, 5.039, 21.974], [8.168, 9.819, 17.612], [1.231, 7.625, 23.081], [5.054, 3.676, 15.456], [6.482, 8.922, 23.45], [0.692, 3.214, 17.514], [4.73, 8.878, 21.494], [6.476, 1.233, 23.499], [8.589, 8.906, 19.321], [2.595, 3.95, 16.144], [5.452, 2.094, 18.698], [4.57, 4.063, 13.302], [7.397, 1.994, 16.472], [7.524, 7.237, 19.108], [4.284, 6.0, 12.222], [5.063, 7.933, 19.348], [1.294, 0.554, 18.127], [1.615, 10.459, 15.291], [4.373, 4.727, 17.697], [10.002, 6.493, 15.547], [10.238, 1.463, 15.321], [6.26, 4.828, 19.843], [5.583, 0.795, 14.262], [6.628, 9.124, 15.636], [0.342, 2.678, 13.112], [2.996, 7.563, 13.419]]}, "run_times": ["melt and quench of 2 cells with the learned potential PET-MAD, 64 runs (161 atoms): 2,506 to 7,075 s each on 4 vCPUs (AMD EPYC, Intel Xeon).", "r²SCAN relaxation, 128 runs (161 atoms): 135 to 1,122 s each on 16 vCPUs (AMD EPYC, Intel Xeon).", "HSE06 single point, 4 runs (161 atoms): 545 to 1,214 s each on 16 vCPUs (AMD EPYC, Intel Xeon)."]}